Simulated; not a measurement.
{"formula": "Pd2PtSn2", "space_group": "Cmc2_1", "property": "electric field gradients and quadrupole couplings", "method": {"name": "r²SCAN", "program": "our DFT code", "known_error": "These runs use's own PAW data, which differ from the ground state's."}, "notes": ["The gradients are for atoms at rest. Vzz is the tensor's principal value of largest size. A coupling is the size of eQVzz/h, for the isotope's tabulated quadrupole moment Q (Stone, IAEA, INDC(NDS)-0833, 2021). A site's number counts its element's sites in the structure's order.", "Spin–orbit coupling is left out, which can move the gradients at and beside Pt and Sn. In our tests it moved some heavy elements' by next to nothing, and Bi's in Bi₂Se₃ by over half.", "We haven't compared a gradient at Pt with measurement, so the known error doesn't cover it."], "caution": "Some of these results are doubtful; see the notes after them.", "values": {"sites": {"Pd1": {"Vzz_1e21_V_per_m2": 3.51, "asymmetry": 0.25, "isotope": "105Pd", "quadrupole_coupling_size_MHz": 56.0, "highest_NQR_line_MHz": 16.6}, "Pd2": {"Vzz_1e21_V_per_m2": -2.57, "asymmetry": 0.42, "isotope": "105Pd", "quadrupole_coupling_size_MHz": 41.1, "highest_NQR_line_MHz": 11.9}, "Pt": {"Vzz_1e21_V_per_m2": 1.18, "asymmetry": 0.85, "Vzz_axis": "at 55° to its shortest bond (to Sn)"}, "Sn1": {"Vzz_1e21_V_per_m2": 12.8, "asymmetry": 0.24}, "Sn2": {"Vzz_1e21_V_per_m2": -15.2, "asymmetry": 0.93}}}, "structure": {"cell": {"a": 4.282, "b": 14.627, "c": 5.724}, "sites": [["Pd", "4a", 0, 0.0342, 0], ["Pd", "4a", 0, 0.1618, 0.4142], ["Pt", "4a", 0, 0.3616, 0.2586], ["Sn", "4a", 0, 0.2168, 0.9573], ["Sn", "4a", 0, 0.4456, 0.7951]], "relaxed_in": "r²SCAN", "starting_structure": "a calculated one from the Alexandria database"}, "ground_state": {"method": "r²SCAN", "program": "our DFT code", "energy_above_hull_meV_per_atom": 79, "magnetic_order": "none"}, "notes_on_the_results": {"notes": ["By Löwdin's projections in our DFT code, Pt's d orbitals hold 9.12 electrons, and dxy + dx²−y² − (dxz + dyz)/2 − dz² is +0.02, with z along the axis of Vzz. These counts move charge from anions to cations, so they compare only between sites with like neighbours, and to about 0.03 electron. A positive imbalance makes Vzz more positive, but uneven p orbitals, which aren't counted, often outweigh it.", "The gradient at Pd1, Pd2 and Pt is what is left of large parts that cancel. In our repeats of gradients over 0.3 × 10²¹ V/m² that passed our other checks, our DFT code's and VASP's sizes differed by over a quarter at 3 of 36 sites of Pd.", "At Pd1, Pd2, Sn1 and Sn2, a coarser mesh of k-points may change the gradient by up to a quarter, or by 0.04 × 10²¹ V/m² where it is small.", "Where the asymmetry is near 1, Vzz's sign and axis say little."]}, "run_times": {"this_property": ["Our DFT code, r²SCAN single point with electric field gradients (10 atoms, 2,240 k-points): 34 s on 16 vCPUs (Intel Xeon).", "Our DFT code, r²SCAN single point with electric field gradients on a coarser k-mesh as a check (10 atoms, 1,050 k-points): 2.4 min on 4 vCPUs (Intel Xeon).", "Our DFT code, r²SCAN single point (10 atoms, 480 k-points): 65 s on 4 vCPUs (AMD EPYC).", "Together these used 23 vCPU-minutes."]}}